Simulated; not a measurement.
{"formula": "Ti3NiAl2O", "space_group": "Fd-3m", "property": "plasma frequency and Fermi velocity", "method": {"name": "r²SCAN", "program": "The DFT code and BoltzTraP2 26.3.1", "known_error": "In our tests on 28 metals, its plasma frequencies missed the measured ones by 13% in the median and were mostly too high, most of all in the magnets Fe and FeSn, at 1.7 and 2.6 times the measured."}, "notes": ["BoltzTraP2 interpolated the bands from 72 irreducible k-points. The sums over the Fermi surface are at 300 K, without spin–orbit coupling. The plasma frequency is Drude's, unscreened. All electrons are taken to have one mean free path λ, which isn't calculated. Correlations that make electrons heavier are left out."], "values": {"plasma_frequency_eV": 1.77, "rms_fermi_velocity_1e5_m_per_s": 1.72, "resistivity_times_mean_free_path_1e-16_ohm_m2": 28.9}, "structure": {"origin_choice": 2, "cell": {"a": 11.32}, "sites": [["Ti", "48f", 0.4395, 0.125, 0.125], ["Ni", "16c", 0, 0, 0], ["Al", "32e", 0.2076, 0.2076, 0.2076], ["O", "16d", 0.5, 0.5, 0.5]], "relaxed_in": "r²SCAN", "starting_structure": "a measured one from the Crystallography Open Database"}, "ground_state": {"method": "r²SCAN", "program": "dft", "energy_above_hull_meV_per_atom": 0, "magnetic_order": "none"}, "run_times": {"this_property": ["r²SCAN single point with band energies, 5 runs (28 atoms, 5×5×5 k-mesh): from 7 s (bands at 16 k-points) to 48 s (bands at 320 k-points) on 16 vCPUs (AMD EPYC), summing to 1.9 min.", "BoltzTraP2, band interpolation and Boltzmann transport, 3 runs (28 atoms, 12 bands): from 3 s (16 irreducible k-points) to 4 s (72 irreducible k-points) on 4 vCPUs (AMD EPYC), summing to 11 s.", "Together these used 32 vCPU-minutes."]}}